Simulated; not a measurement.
{"formula": "Sr2CrF8", "space_group": "C2/m", "property": "magnetocrystalline anisotropy and orbital moments", "method": {"name": "r²SCAN with spin–orbit coupling, in the projected form, by second variation", "program": "dft", "known_error": "Our tests hardly cover such a crystal, and so don't give its error. r²SCAN has no unique form for spins that can tilt. On 60 random magnets with small cells, in the DFT code but with older PAW data and coarser k-meshes, the spin–orbit part in its multicollinear form, which we trust less, differed from the projected form's by a median of 21%, and had the other sign for 6. In the projected form, second variation came within 10% of self-consistent runs for 56 of the 58 of those that had both."}, "notes": ["These values belong to the calculated collinear order, which may well not be the real one, and another order would have others.", "The anisotropy is for 0 K, and includes the dipolar energy. We haven't tested the orbital moments against measurements.", "The remaining notes are on the crystal's structure and ground state.", "In our tests on five chlorides and bromides, the gap in r²SCAN with a U was up to 1.5 eV too narrow. We have tested no fluoride, whose gap may be several eV too narrow.", "r²SCAN+U can choose the wrong magnetic order, or give one to a crystal that really has none."], "caution": "Some of these results are doubtful; see the notes after them.", "structure": {"cell": {"a": 9.916, "b": 7.504, "c": 4.685, "beta": 110.28}, "sites": [["Sr", "4i", 0.3366, 0, 0.6396], ["Cr", "2a", 0, 0, 0], ["F", "4i", 0.1114, 0, 0.7732], ["F", "4i", 0.4062, 0, 0.1901], ["F", "8j", 0.12, 0.171, 0.2487]], "relaxed_in": "r²SCAN+U (U = 1 eV on Cr)", "starting_structure": "a calculated one from the Alexandria database"}, "values": {"anisotropy_constant_MJ_per_m3": 0.14, "anisotropy_energy_meV_per_magnetic_atom": 0.14, "easy_axis": "[−0.61 0 1]", "hard_axis": "b", "direction_is_clear_of_the_known_error": null, "spin_magnetisation_T": 0.14, "orbital_moments_μB": {"spins along [−0.61 0 1]": {"Cr": -0.053}, "spins along [0.42 0 1]": {"Cr": -0.036}}}, "ground_state": {"method": "r²SCAN+U", "program": "dft", "energy_above_hull_meV_per_atom": 17, "magnetic_order": "ferromagnetic", "kind_of_order_is_decided_in_this_method": false}, "notes_on_the_results": {"notes": ["These values may be far off, even in sign, since it is an insulator whose Cr has 2 of one spin's d orbitals, and none of the other's, over 80% full.", "Spin–orbit coupling is added to the collinear state by second variation. In r²SCAN the spin moments within atomic spheres are Cr 1.59 μB. This calculation leaves out the U, so its moments and gap differ from the ground state's. Without spin–orbit coupling, and on a rough k-mesh, the gap is about 0.7 eV.", "The easiest direction comes out as [−0.61 0 1]. Spins along [0.42 0 1] cost 0.142 meV per magnetic atom more, and along b, the hardest, 0.459. The barrier between the first two is K = 0.139 MJ/m³. In our tests on insulators semilocal functionals have missed by as much as this K, so which direction is easiest is in some doubt.", "In meV per magnetic atom, the energy along [0.42 0 1] less that along [−0.61 0 1] is made of +0.143 from spin–orbit coupling in second variation and −0.001 from the dipolar fields between the atoms (without a sample's shape). Half the change in each element's spin–orbit energy is Sr +0.002, Cr +0.095, F +0.045. That splits what two elements cause together equally between them, and would add up to the first part if second order were exact.", "Orbital moments are means over a site's atoms, projected on orthogonalised (Löwdin) atomic orbitals, in second variation, and positive where parallel to the atom's spin.", "The anisotropy field 2|K|/M would be 2.45 T and the hardness 2.93, but no field, magnetic hardness or energy product is given as a value where μ₀M is under 0.2 T.", "The dipolar part is summed over the spin density of the run without spin–orbit coupling. It leaves out each atom's field on itself, taking an atom to be all the points that lie nearest to it. With touching spheres as the atoms, it would be −0.006 meV per magnetic atom, in place of −0.001.", "In its projected form, r²SCAN sees the spin density only along the direction that is being tested, so a tilt of the spins away from that direction has no exchange field.", "By the DFT code's own check, the state without spin–orbit coupling may be unstable. No lower one was sought, and it could have another anisotropy.", "The finest k-mesh has 864 points, with a smearing of 0.05 eV. The directions are compared by their free energies at that smearing. The PAW data and the cutoff, of 627 eV, are the defaults of the DFT code.", "The remaining notes are on the crystal's structure and ground state.", "The magnetic order is undecided, since the lowest states are too close to rank with confidence.", "The gap depends on the order: in r²SCAN+U and on the same k-points, another state, with opposed spins and no net moment, has a gap that is 0.14 eV wider."]}, "run_times": {"this_property": ["r²SCAN single point, 2 runs (11 atoms, spin-polarised): 29 s (60 k-points) and 36 s (108 k-points) on 4 vCPUs (Intel Xeon).", "NumPy and SciPy, dipolar sum over the spin density: 11 s on 4 vCPUs (Intel Xeon).", "r²SCAN single point with force-theorem magnetic anisotropy, continued from the converged state (11 atoms, 108 k-points, 864-point k-mesh for the non-self-consistent bands, spin-polarised): 4.8 min on 4 vCPUs (Intel Xeon).", "Together these used 24 vCPU-minutes."]}}